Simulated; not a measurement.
{"formula": "MoTe2", "space_group": "R3m", "property": "point defect", "of": {"defect": "Mo vacancy"}, "method": {"name": "HSE06 supercell at one k-point, with the atoms held where r²SCAN+rVV10 left them after a search in PBEsol, and corrected for its size", "program": "VASP 6.6.1, with our DFT code for the band gap and the permittivities, and pydefect 0.10.1 for the correction", "known_error": "This sort of defect wasn't checked systematically, but donors' levels deeper than 0.1 eV were 0.3 eV from measured ones on average, and anion vacancies' 0.5 eV."}, "notes": ["Charges from +4 to −4 were calculated, in a supercell of 48 atoms whose images lie 10.8 Å apart. There, at one mean-value k-point, away from Γ, VASP relaxed 66 defect structures with PBEsol, and then, with r²SCAN+rVV10, the best at each charge that the defect held. A relaxation stops, often at its first step in the second functional, once it is predicted to gain under 4 meV more in the first or 8 meV in the second, and that gain is counted. One that runs out of steps may have up to 50 meV left. The size correction (after Kumagai and Oba) uses a static permittivity of 9 to 20 by axis.", "Each charge's spin was chosen at a k-point that splits degenerate levels, and in PBEsol unless another came close there, so a higher one may be the true one.", "The remaining notes are on the crystal's structure and ground state.", "Without spin–orbit coupling, a narrow gap in r²SCAN+rVV10 of a compound of Sb, Te, Hg or Tl can be too wide as well as too narrow."], "caution": "Some of these results are doubtful; see the notes after them.", "values": {"host_band_gap_eV": 1.25, "stable_charges": null, "transition_levels": [{"charges": "0/-1", "above_valence_band_eV": null, "below_conduction_band_eV": null}, {"charges": "-1/-2", "above_valence_band_eV": null, "below_conduction_band_eV": null}, {"charges": "-2/-3", "above_valence_band_eV": null, "below_conduction_band_eV": null}]}, "structure": {"cell": {"a": 3.546, "c": 21.336}, "sites": [["Mo", "3a", 0, 0, 0], ["Te", "3a", 0, 0, 0.2494], ["Te", "3a", 0, 0, 0.4174]], "relaxed_in": "r²SCAN+rVV10", "starting_structure": "a calculated one from the Alexandria database"}, "ground_state": {"method": "r²SCAN+rVV10", "program": "our DFT code", "energy_above_hull_meV_per_atom": 0, "magnetic_order": "none"}, "notes_on_the_results": {"notes": ["VASP then ran HSE06 on eight of the defect's structures and on the perfect cell, with the atoms held. Those are the states that were stable in r²SCAN or might become so, and the hybrid hasn't tested any other charge. The valence-band top is the perfect cell's highest level, moved by r²SCAN's step from its k-point to the true top, and the gap of 1.2 eV is HSE06's by our DFT code. These values leave out spin–orbit coupling, which narrows the ground state's gap by 0.02 eV.", "A charge of +2 or +3 isn't counted, since its last carriers may belong to the host, and stay near the defect only in so small a cell. But it may be a real state of the defect.", "As the Fermi level rises through the gap, the defect's charge seems to go from +3 to +2, then 0, then −1, then −2, then −3. (+3/+2) isn't settled, and came out 0.01 eV above the valence-band top and 1.24 eV below the conduction-band bottom. (+2/0) isn't settled, and came out 0.26 eV above the valence-band top and 0.99 eV below the conduction-band bottom. It takes more than one electron at once, but there the charge +1 lies 0.05 eV higher, so near that a negative U isn't shown. (0/−1) isn't settled, and came out 0.27 eV above the valence-band top and 0.98 eV below the conduction-band bottom. (−1/−2) isn't settled, and came out 0.79 eV above the valence-band top and 0.46 eV below the conduction-band bottom. (−2/−3) isn't settled, and came out 1.16 eV above the valence-band top and 0.09 eV below the conduction-band bottom.", "Counting from the valence-band top, the study from r²SCAN+rVV10's energies, in the same gap, has (+1/0) at 0.30 eV; (0/−1) at 0.57 eV; (−1/−2) at 0.79 eV; (−2/−3) at 1.19 eV.", "At a charge of −3, with one unpaired electron and 67% of the atoms' spin on six Mo, its 6 nearest Te (at first 2.72 Å away) move by 0.1 to 0.3 Å inwards. At a charge of −2, with two unpaired electrons and 59% of the atoms' spin on five Mo, its 6 nearest Te (at first 2.72 Å away) move by 0.1 to 0.3 Å inwards. At a charge of −1, with one unpaired electron and 68% of the atoms' spin on six Mo, its 6 nearest Te (at first 2.72 Å away) move about 0.25 Å inwards. At a charge of 0, with two unpaired electrons and 53% of the atoms' spin on five Mo, its 6 nearest Te (at first 2.72 Å away) move by up to 0.2 Å inwards. At a charge of +2, its 6 nearest Te (at first 2.72 Å away) move about 0.3 Å inwards.", "At a charge of −2 or above, the vacancy's holes can bond the anions around it in many ways. So further starting structures brought those anions together, or moved one towards the empty site. The most promising new structures, if any, were also relaxed in r²SCAN+rVV10, and count where it finds them clearly lower. A still lower one isn't ruled out. At a charge of 0, −1, −2 and −3 the host's own atoms have taken moments in the hybrid, which the runs without spin lack. That can make it far too stable, so these levels and energies can't be trusted. That near the valence-band top, and at so high a charge, (+3/+2) and (+2/0) may not lie in the gap at all, given the error of the correction for the cell's size. That near the conduction-band bottom, and at so high a charge, (−2/−3) may not lie in the gap at all, given the error of the correction for the cell's size. Not every starting structure settled in the search for a distortion that traps a hole at a charge of −4, so a lower state at a charge of −3 may have been missed.", "The closed shell at a charge of −4 didn't come out stable, but may be, since in r²SCAN the size correction and the valence-band top's move to HSE06's come to over two thirds of its level's height."]}, "run_times": {"this_property": ["Our DFT code, r²SCAN single point, 2 runs (3 atoms): 6 s (196 k-points) and 7 s (578 k-points) on 4 vCPUs (AMD EPYC).", "Our DFT code, r²SCAN single point with band energies, 3 runs (3 atoms): from 7 s (196 k-points, bands at 95 k-points) to 7 s (256 k-points, bands at 4 k-points) on 4 vCPUs (AMD EPYC), summing to 21 s.", "Our DFT code, HSE06 single point with band energies (3 atoms, 256 k-points, bands at 4 k-points): 49 s on 16 vCPUs (AMD EPYC).", "Our DFT code, r²SCAN DFPT Γ-point phonons, permittivity and Born charges with their ground state (3 atoms, 338 k-points, further k-points of its own for the field's response): 42 s on 4 vCPUs (AMD EPYC).", "pydefect, finite-size charge corrections, 74 runs: 2 to 13 s each on 4 vCPUs, summing to 4.0 min.", "Its runs, timed or not, include those on the perfect crystal, and the semilocal search for the defect's structures."]}}